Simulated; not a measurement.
{"formula": "C17H14N4OS", "space_group": "P-1", "property": "electric field gradients and quadrupole couplings", "method": {"name": "r²SCAN+rVV10", "program": "dft", "known_error": "In our tests on 74 crystals, 83 quadrupole couplings of various elements lay typically 10% from the measured ones, and within 25% four times in five, though small ones can be far off."}, "notes": ["The gradients are for atoms at rest. Vzz is the tensor's principal value of largest size. A coupling is the size of eQVzz/h, for the isotope's tabulated quadrupole moment Q (Stone, IAEA, INDC(NDS)-0833, 2021). A site's number counts its element's sites in the structure's order.", "Our tests had no ²H, and no ¹⁴N in a molecule. Where water or a CH₃, NH₃ or NH₄ group turns, a measured coupling is an average, and can be far smaller.", "The remaining notes are on the crystal's structure and ground state.", "In a crystal of molecules, the gap in r²SCAN+rVV10 was typically 35 to 45% narrower than by G₀W₀ in our tests."], "caution": "Some of these results are doubtful; see the notes after them.", "values": {"sites": {"C1": {"Vzz_1e21_V_per_m2": 3.19, "asymmetry": 0.57}, "C2": {"Vzz_1e21_V_per_m2": 3.09, "asymmetry": 0.52}, "C3": {"Vzz_1e21_V_per_m2": 3.12, "asymmetry": 0.16}, "C4": {"Vzz_1e21_V_per_m2": 3.58, "asymmetry": 0.07}, "C5": {"Vzz_1e21_V_per_m2": 3.14, "asymmetry": 0.15}, "C6": {"Vzz_1e21_V_per_m2": 3.09, "asymmetry": 0.08}, "C7": {"Vzz_1e21_V_per_m2": 2.54, "asymmetry": 0.24}, "C8": {"Vzz_1e21_V_per_m2": 2.77, "asymmetry": 0.08}, "C9": {"Vzz_1e21_V_per_m2": 2.27, "asymmetry": 0.59}, "C10": {"Vzz_1e21_V_per_m2": 2.85, "asymmetry": 0.25}, "C11": {"Vzz_1e21_V_per_m2": 3.33, "asymmetry": 0.4}, "C12": {"Vzz_1e21_V_per_m2": 2.87, "asymmetry": 0.43}, "C13": {"Vzz_1e21_V_per_m2": 3.46, "asymmetry": 0.38}, "C14": {"Vzz_1e21_V_per_m2": 1.34, "asymmetry": 0.73}, "C15": {"Vzz_1e21_V_per_m2": 1.93, "asymmetry": 0.83}, "C16": {"Vzz_1e21_V_per_m2": 2.84, "asymmetry": 0.24}, "C17": {"Vzz_1e21_V_per_m2": 3.55, "asymmetry": 0.46}, "H1": {"Vzz_1e21_V_per_m2": 2.83, "asymmetry": 0.04, "isotope": "2H", "quadrupole_coupling_size_MHz": 0.195, "highest_NQR_line_MHz": 0.149}, "H2": {"Vzz_1e21_V_per_m2": 2.76, "asymmetry": 0.07, "isotope": "2H", "quadrupole_coupling_size_MHz": 0.191, "highest_NQR_line_MHz": 0.147}, "H3": {"Vzz_1e21_V_per_m2": 2.9, "asymmetry": 0.05, "isotope": "2H", "quadrupole_coupling_size_MHz": 0.2, "highest_NQR_line_MHz": 0.153}, "H4": {"Vzz_1e21_V_per_m2": 2.75, "asymmetry": 0.06, "isotope": "2H", "quadrupole_coupling_size_MHz": 0.19, "highest_NQR_line_MHz": 0.145}, "H5": {"Vzz_1e21_V_per_m2": 2.94, "asymmetry": 0.05, "isotope": "2H", "quadrupole_coupling_size_MHz": 0.203, "highest_NQR_line_MHz": 0.155}, "H6": {"Vzz_1e21_V_per_m2": 2.87, "asymmetry": 0.06, "isotope": "2H", "quadrupole_coupling_size_MHz": 0.198, "highest_NQR_line_MHz": 0.152}, "H7": {"Vzz_1e21_V_per_m2": 2.88, "asymmetry": 0.07, "isotope": "2H", "quadrupole_coupling_size_MHz": 0.199, "highest_NQR_line_MHz": 0.153}, "H8": {"Vzz_1e21_V_per_m2": 2.76, "asymmetry": 0.07, "isotope": "2H", "quadrupole_coupling_size_MHz": 0.191, "highest_NQR_line_MHz": 0.146}, "H9": {"Vzz_1e21_V_per_m2": 2.91, "asymmetry": 0.08, "isotope": "2H", "quadrupole_coupling_size_MHz": 0.201, "highest_NQR_line_MHz": 0.155}, "H10": {"Vzz_1e21_V_per_m2": 2.64, "asymmetry": 0.04, "isotope": "2H", "quadrupole_coupling_size_MHz": 0.182, "highest_NQR_line_MHz": 0.138}, "H11": {"Vzz_1e21_V_per_m2": 2.65, "asymmetry": 0.02, "isotope": "2H", "quadrupole_coupling_size_MHz": 0.183, "highest_NQR_line_MHz": 0.138}, "H12": {"Vzz_1e21_V_per_m2": 2.72, "asymmetry": 0.03, "isotope": "2H", "quadrupole_coupling_size_MHz": 0.188, "highest_NQR_line_MHz": 0.143}, "H13": {"Vzz_1e21_V_per_m2": 2.73, "asymmetry": 0.05, "isotope": "2H", "quadrupole_coupling_size_MHz": 0.189, "highest_NQR_line_MHz": 0.144}, "H14": {"Vzz_1e21_V_per_m2": 2.57, "asymmetry": 0.06, "isotope": "2H", "quadrupole_coupling_size_MHz": 0.178, "highest_NQR_line_MHz": 0.136}, "O": {"Vzz_1e21_V_per_m2": -14.8, "asymmetry": 0.09, "isotope": "17O", "quadrupole_coupling_size_MHz": 9.18, "highest_NQR_line_MHz": 2.75}, "N1": {"Vzz_1e21_V_per_m2": -9.76, "asymmetry": 0.32, "Vzz_axis": "along a", "isotope": "14N", "quadrupole_coupling_size_MHz": 4.83, "highest_NQR_line_MHz": 4.01}, "N2": {"Vzz_1e21_V_per_m2": -9.5, "asymmetry": 0.69, "Vzz_axis": "at 35° to its shortest bond (to C)", "isotope": "14N", "quadrupole_coupling_size_MHz": 4.7, "highest_NQR_line_MHz": 4.34}, "N3": {"Vzz_1e21_V_per_m2": -5.96, "asymmetry": 0.66, "Vzz_axis": "at 58° to its shortest bond (to C)", "isotope": "14N", "quadrupole_coupling_size_MHz": 2.95, "highest_NQR_line_MHz": 2.7}, "N4": {"Vzz_1e21_V_per_m2": -9.1, "asymmetry": 0.4, "Vzz_axis": "at 90° to its shortest bond (to C)", "isotope": "14N", "quadrupole_coupling_size_MHz": 4.5, "highest_NQR_line_MHz": 3.83}, "S": {"Vzz_1e21_V_per_m2": -22.3, "asymmetry": 0.77, "isotope": "33S", "quadrupole_coupling_size_MHz": 37.4, "highest_NQR_line_MHz": 20.5}}}, "structure": {"cell": {"a": 7.657, "b": 9.632, "c": 9.916, "alpha": 98.77, "beta": 97.02, "gamma": 98.61}, "sites": [["C", "2i", 0.0063, 0.4245, 0.3421], ["C", "2i", 0.0108, 0.7794, 0.5666], ["C", "2i", 0.0235, 0.7488, 0.1246], ["C", "2i", 0.0314, 0.7464, 0.9848], ["C", "2i", 0.1185, 0.8619, 0.2219], ["C", "2i", 0.1347, 0.8589, 0.9426], ["C", "2i", 0.175, 0.5741, 0.6586], ["C", "2i", 0.1923, 0.7869, 0.5625], ["C", "2i", 0.2248, 0.9749, 0.1808], ["C", "2i", 0.2307, 0.9724, 0.0397], ["C", "2i", 0.2774, 0.6821, 0.6096], ["C", "2i", 0.3275, 0.0936, 0.281], ["C", "2i", 0.4127, 0.6011, 0.1849], ["C", "2i", 0.4254, 0.2248, 0.2417], ["C", "2i", 0.473, 0.2601, 0.6138], ["C", "2i", 0.4738, 0.2791, 0.8673], ["C", "2i", 0.4763, 0.6908, 0.6185], ["H", "2i", 0.0452, 0.3423, 0.0896], ["H", "2i", 0.0582, 0.1389, 0.4685], ["H", "2i", 0.0578, 0.3387, 0.843], ["H", "2i", 0.091, 0.5084, 0.3068], ["H", "2i", 0.1105, 0.8641, 0.3302], ["H", "2i", 0.1391, 0.859, 0.8338], ["H", "2i", 0.2349, 0.4889, 0.6953], ["H", "2i", 0.266, 0.8744, 0.5247], ["H", "2i", 0.3096, 0.0601, 0.0058], ["H", "2i", 0.3326, 0.2843, 0.1924], ["H", "2i", 0.3798, 0.3238, 0.9286], ["H", "2i", 0.4379, 0.7716, 0.0682], ["H", "2i", 0.481, 0.8012, 0.8293], ["H", "2i", 0.4871, 0.4146, 0.4018], ["O", "2i", 0.3237, 0.4991, 0.1046], ["N", "2i", 0.0889, 0.3234, 0.3863], ["N", "2i", 0.3421, 0.0953, 0.4126], ["N", "2i", 0.4213, 0.6205, 0.3253], ["N", "2i", 0.4482, 0.2213, 0.4774], ["S", "2i", 0.3612, 0.1535, 0.7167]], "relaxed_in": "r²SCAN+rVV10", "starting_structure": "a measured one from the Crystallography Open Database"}, "ground_state": {"method": "r²SCAN+rVV10", "program": "dft", "energy_above_hull_meV_per_atom": 239, "magnetic_order": "none"}, "notes_on_the_results": {"notes": ["By Löwdin's projections, N1's p orbital along the axis of Vzz holds 1.63 electrons, and the two across it 1.14 each on average; N2's p orbital along the axis of Vzz holds 1.55 electrons, and the two across it 1.11 each on average; N4's p orbital along the axis of Vzz holds 1.52 electrons, and the two across it 1.12 each on average. These counts move charge from anions to cations, so they compare only between sites with like neighbours, and to about 0.03 electron. In our tests such counts followed large changes of a gradient, but not always those of about 10%.", "Where the asymmetry is near 1, Vzz's sign and axis say little.", "The remaining notes are on the crystal's structure and ground state.", "Its volume ends 7% smaller than in the measured structure from which it began. The calculation leaves out thermal and zero-point expansion."]}, "run_times": {"this_property": ["r²SCAN+rVV10 single point with electric field gradients (74 atoms, 60 k-points): 18 s on 16 vCPUs (AMD EPYC).", "r²SCAN+rVV10 single point (74 atoms, 60 k-points): 38 s on 16 vCPUs (AMD EPYC).", "Together these used 15 vCPU-minutes."]}}